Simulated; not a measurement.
{"formula": "Ag2GaBO4", "space_group": "I-4", "property": "Pockels effect", "method": {"name": "r²SCAN perturbation theory for χ⁽²⁾, the Raman tensors, the Born charges and the vibrations at Γ, in a clamped cell at 0 K and at low optical frequency", "program": "The DFT code, with our own scripts for combining those by Veithen, Gonze and Ghosez's formula", "known_error": "In our tests on three crystals whose gaps in r²SCAN are under 1.5 eV, CdSe's r was 0.9 times the measured one, GaAs's 1.4 times, and CuCl's had the wrong sign."}, "notes": ["r is in Voigt's notation, with x, y and z along a, b and c. Symmetry gives the entries that aren't listed, and all change sign in the inverted crystal.", "Each largest value is over all polarisations of the light and directions of the field. The field's sense, which isn't given, is the one that makes r positive, and its parts' signs follow that.", "A field E changes the refractive index n by −n³rE/2.", "The remaining notes are on the crystal's structure and ground state.", "r²SCAN puts Cu's and Ag's filled d levels too high, so such a compound's gap is typically 0.8 to 1.5 eV too narrow, and can close."], "values": {"largest_r_pm_per_V": 4.29, "largest_n3r_pm_per_V": 41.5, "largest_n3r_over_the_permittivity_along_the_field_pm_per_V": 3.64, "of_the_largest_r": {"light_polarised": "at θ = 67° from z and φ = 35° from x", "field": "at θ = 33° from z and φ = 37° from x", "electrons_part_pm_per_V": 2.77, "ions_part_pm_per_V": 1.52, "clamped_permittivity_along_the_field": 11.4, "vibrations_that_give_most": [{"frequency_cm-1": 96, "part_pm_per_V": 0.82, "kinetic_energy": "40% on Ag, 32% on Ga and 24% on O"}, {"frequency_cm-1": 834, "part_pm_per_V": 0.36, "kinetic_energy": "71% on B and 28% on O"}, {"frequency_cm-1": 301, "part_pm_per_V": 0.21, "kinetic_energy": "58% on O and 40% on Ga"}]}, "of_the_largest_n3r_over_the_permittivity": {"light_polarised": "at θ = 63° from z and φ = 35° from x", "field": "at θ = 43° from z and φ = 37° from x", "refractive_index": 2.127, "r_pm_per_V": 4.27, "electrons_part_pm_per_V": 2.86, "ions_part_pm_per_V": 1.41, "clamped_permittivity_along_the_field": 11.3, "vibrations_that_give_most": [{"frequency_cm-1": 96, "part_pm_per_V": 0.66, "kinetic_energy": "40% on Ag, 32% on Ga and 24% on O"}, {"frequency_cm-1": 834, "part_pm_per_V": 0.29, "kinetic_energy": "71% on B and 28% on O"}]}, "r_pm_per_V": {"r63": 3.99, "r41": 3.13, "r13": 1.4, "r51": 0.99}, "electrons_parts_pm_per_V": {"r63": 2.43, "r41": 2.51, "r13": 0.59, "r51": 0.61}, "ions_parts_pm_per_V": {"r63": 1.56, "r41": 0.63, "r13": 0.81, "r51": 0.38}, "refractive_indices_for_light_polarised": {"across c": 2.135, "along c": 2.1}}, "structure": {"cell": {"a": 4.894, "c": 7.507}, "sites": [["Ag", "2a", 0, 0, 0], ["Ag", "2c", 0, 0.5, 0.25], ["Ga", "2b", 0, 0, 0.5], ["B", "2d", 0, 0.5, 0.75], ["O", "8g", 0.1277, 0.2842, 0.6385]], "relaxed_in": "r²SCAN", "starting_structure": "a calculated one from the Alexandria database"}, "ground_state": {"method": "r²SCAN", "program": "dft", "energy_above_hull_meV_per_atom": 77, "magnetic_order": "none"}, "notes_on_the_results": {"notes": ["The electrons' response keeps r²SCAN's own gap, which is about 0.9 eV on its k-mesh, though a mesh can miss the band edges. The cell is clamped, as above its acoustic resonances, so the part that a piezoelectric strain adds is left out.", "The product n³r is largest for about the same light and field as r."]}, "run_times": {"this_property": ["r²SCAN DFPT Raman tensors and χ⁽²⁾ with their ground state (8 atoms, 5×5×5 k-mesh, 8×8×8 k-mesh for the density and further k-points of its own for the field's response): 98 s on 16 vCPUs (AMD EPYC).", "r²SCAN DFPT Γ-point phonons, permittivity and Born charges with their ground state (8 atoms, 245 k-points, further k-points of its own for the field's response): 1.9 min on 4 vCPUs (Intel Xeon 6975P-C).", "Together these used 34 vCPU-minutes."]}}